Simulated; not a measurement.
{"formula": "SrGeO3", "space_group": "P-1", "property": "band gap under pressure", "method": {"name": "r²SCAN, from cells of slightly less and more volume with the shape and atoms relaxed, at 0 K", "program": "dft", "known_error": "In our tests of r²SCAN on nine mostly stiff crystals without moments, the gap's dE/d ln V was on average 1.0 eV from the measured one and its dE/dP 7 meV per GPa, though a soft crystal's error per GPa can be many times that."}, "notes": ["The remaining notes are on the crystal's structure and ground state.", "The gap in r²SCAN is typically 20 to 30% too narrow, by our tests."], "structure": {"cell": {"a": 8.664, "b": 9.956, "c": 11.178, "alpha": 73.93, "beta": 89.95, "gamma": 77.87}, "sites": [["Sr", "2i", 0.0681, 0.1484, 0.1562], ["Sr", "2i", 0.1011, 0.1488, 0.5155], ["Sr", "2i", 0.2483, 0.4979, 0.0105], ["Sr", "2i", 0.2486, 0.5023, 0.5087], ["Sr", "2i", 0.4153, 0.8501, 0.3371], ["Sr", "2i", 0.4237, 0.8425, 0.9858], ["Ge", "2i", 0.0032, 0.4952, 0.7507], ["Ge", "2i", 0.1056, 0.7909, 0.2165], ["Ge", "2i", 0.2406, 0.2034, 0.861], ["Ge", "2i", 0.2546, 0.7949, 0.7108], ["Ge", "2i", 0.4, 0.2037, 0.359], ["Ge", "2i", 0.4972, 0.5068, 0.7487], ["O", "2i", 0.0037, 0.5866, 0.86], ["O", "2i", 0.0426, 0.4141, 0.4035], ["O", "2i", 0.0774, 0.8963, 0.635], ["O", "2i", 0.0903, 0.1094, 0.8434], ["O", "2i", 0.1234, 0.6265, 0.178], ["O", "2i", 0.1308, 0.7631, 0.3757], ["O", "2i", 0.1849, 0.3684, 0.7403], ["O", "2i", 0.2308, 0.8965, 0.1409], ["O", "2i", 0.2436, 0.76, 0.8708], ["O", "2i", 0.2507, 0.2393, 0.0035], ["O", "2i", 0.2732, 0.1024, 0.3294], ["O", "2i", 0.3148, 0.6288, 0.6745], ["O", "2i", 0.3675, 0.2398, 0.5009], ["O", "2i", 0.3836, 0.3672, 0.2382], ["O", "2i", 0.4015, 0.8937, 0.6467], ["O", "2i", 0.42, 0.0971, 0.8444], ["O", "2i", 0.4539, 0.5865, 0.3588], ["O", "2i", 0.4949, 0.4154, 0.903]], "relaxed_in": "r²SCAN", "starting_structure": "a measured one from the Crystallography Open Database"}, "values": {"gap_slope_with_pressure_meV_per_GPa": 33.1, "gap_slope_with_log_volume_eV": -2.37, "least_direct_gap_slope_with_log_volume_eV": -2.37, "hydrostatic_bulk_modulus_GPa": 71.5}, "measured": ["Measured on SrGeO3 (Pm-3m): bulk modulus 194 GPa (powder X-ray diffraction in a diamond anvil cell)."], "ground_state": {"method": "r²SCAN", "program": "dft", "energy_above_hull_meV_per_atom": 0, "band_gap_eV": 4.13, "magnetic_order": "none"}, "notes_on_the_results": {"notes": ["With 2% less and more volume (steps of 0.02 in ln V), and the shape and atoms relaxed, the pressure changes by +1.50 and −1.36 GPa, which is a bulk modulus of 71.5 GPa. Each 1% of volume changes a by 0.28%, b by 0.34% and c by 0.44%, and the angles too.", "The r²SCAN gap changes by +47 meV when squeezed and by −48 meV when stretched, so dE/d ln V is −2.37 eV and dE/dP is 33.1 meV per GPa.", "The gap stays direct, so the least direct gap has nearly the same slope."]}, "run_times": {"this_property": ["r²SCAN relaxation in a fixed cell, 9 runs (60 atoms, 48 k-points): from 99 s (3 steps) to 7.1 min (6 steps) on 16 vCPUs (AMD EPYC), summing to 27 min.", "r²SCAN single point with band energies, 3 runs (60 atoms, 12 k-points, bands at 46 k-points): 56 to 59 s each on 16 vCPUs (AMD EPYC), summing to 2.9 min.", "Together these used 7.9 vCPU-hours."]}}